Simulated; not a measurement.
{"material": "amorphous SiO₂/largely crystalline HfO₂ with an oxide layer of 75% Ge and 25% Sc", "family": "dipole layers between amorphous silica and largely crystalline hafnia", "design": {"dopant": "Ge", "codopant": "Sc", "share": 25}, "added_cations_1e14_per_cm2": {"Ge": 5.44, "Sc": 1.81}, "method": "Learned potentials made this structure. NEP89 quenched the two films, and PET-MAD relaxed them, and then, with every mass set to 25 u, melted the middle of the stack at 5000 K, held it at 3200 K for 4.5 ps, cooled it to 1400 K in 9 ps and then to 100 K, and relaxed it. r²SCAN at 500 eV (PAW, Γ point, dipole correction) then relaxed it for up to 12 steps, towards 0.12 eV/Å. Atoms tagged 0 stayed where the potentials put them, and those tagged 2 moved as one body. The undoped stacks' and crystalline oxides' values were calculated beforehand in the DFT code, with the same PAW files. A threshold shift is the vacuum step of a blank, which is the same stack with a layer of HfO₂, less this stack's.", "check_against_measurements": "This method missed its check: for six elements, differences between mean shifts were 0.32 V off, where 0.25 was allowed and predicting no change gives 0.44. That supports a large change's direction, and not its size. The other quantities are unchecked. No measured shift was compared for Ge. Measured with Sc alone, in other stacks: −0.05 V for a whole film of its oxide, with fixed charge taken out (Adachi et al., ECS Transactions 11(4), 157, 2007).", "limits": "There is no silicon channel, gate metal or fixed charge, and the layer was put at the interface by hand. The potentials have no explicit long-range electrostatics. PET-MAD's energies favour large dipoles more than r²SCAN's do, so it probably exaggerates differences between layers. The slab's free faces can set its gap. The melt's height is fixed by an assumed volume for each oxide, which the added thickness mostly repeats.", "note": "This is one small glass. Its step scatters from glass to glass by 0.6 to 1.2 V, depending on the layer, so only the mean of many is a prediction. A state's shares are as the DFT code divides it among the atoms, and another division would give other shares.", "zero_of_the_shifts": "The blank only adds HfO₂ to HfO₂, which should shift nothing, yet its vacuum step lies 0.26 ± 0.05 V from that of the stack with no layer, for an unknown cause. So the zero of these shifts is unsure by about that much, and those from the blank were mostly more negative than the measured ones. This layer's mean shift is negative from the blank and positive from the stack with no layer, so the calculation doesn't show which way it moves a threshold.", "threshold_shift_of_all_cells_V": {"mean": -0.176, "standard_error": 0.079, "cells": 125, "mean_from_the_stack_with_no_layer": 0.093}, "r2SCAN": {"vacuum_step_hafnia_less_silica_eV": -0.449, "slab_gap_eV": 4.248, "highest_filled_state_shares": {"O": 0.95, "Si": 0.01, "Hf": 0.04, "Ge": 0.0, "Sc": 0.0}, "lowest_empty_state_shares": {"O": 0.6, "Si": 0.05, "Hf": 0.07, "Ge": 0.24, "Sc": 0.04}, "threshold_shift_V": -0.519, "largest_force_left_eV_per_angstrom": 0.108, "dopants": {"Ge": {"effective_coordination_number": 4.05, "oxygen_bond_angstrom": 1.762, "share_of_its_oxygens_on_Si": 0.3, "share_of_its_oxygens_on_Hf": 0.4}, "Sc": {"effective_coordination_number": 3.86, "oxygen_bond_angstrom": 1.971, "share_of_its_oxygens_on_Si": 0.57, "share_of_its_oxygens_on_Hf": 0.14}}, "Si_O_Si_bridges": 42, "oxygens_on_one_Si": 11, "O_O_bonds": 0}, "structure_from_the_learned_potentials": {"cell_angstrom": [10.5, 10.5, 29.0], "elements": "O O O Si O O Si O O Si Si Si O O Si Si O Si O Si O Si Si Si O O Si O Si O O O Si Si O O Si O O Si O O Si O O O O O O O O O O Si O Si Si O O Si O O O O O O O O Si O O O O Hf Hf O O O O O O O O Hf Hf O O Hf O O O Hf O O O O Hf Hf O O O O Hf O Hf O O O Hf O Hf Hf O O O O O Hf Hf Hf O O O Hf Hf O O Hf O Hf O O O Hf O Hf O O O O Hf O Hf O O O O O O O Ge O Ge Sc O O Sc O O Ge Ge Ge Ge O O O O", "tags": "01101111001111000100001000001101110101111011110100001100111001111000101021211221222121121211111111222211122221221211122112212211122222112112221111111111111111111111111", "positions_angstrom": [[9.99, 1.163, 5.316], [7.117, 0.464, 14.136], [5.203, 8.959, 13.476], [6.334, 0.602, 7.106], [10.457, 8.054, 9.224], [7.052, 4.713, 12.446], [8.154, 3.77, 11.766], [0.928, 7.816, 11.741], [8.33, 4.993, 7.809], [7.31, 4.896, 9.073], [0.091, 1.511, 9.118], [4.23, 8.798, 9.697], [7.116, 0.348, 11.144], [2.01, 0.127, 11.588], [10.016, 8.405, 7.697], [2.273, 7.023, 6.926], [2.165, 5.665, 6.028], [7.782, 7.402, 10.668], [5.89, 4.426, 8.392], [10.462, 2.546, 6.106], [2.137, 4.033, 8.098], [7.879, 7.685, 5.883], [5.614, 4.76, 13.167], [8.198, 4.75, 6.192], [9.816, 9.944, 7.196], [5.176, 10.099, 6.554], [4.969, 8.501, 6.776], [7.59, 0.715, 6.088], [2.98, 4.69, 12.129], [6.985, 6.319, 9.764], [8.616, 7.689, 7.321], [4.411, 3.995, 12.384], [0.399, 3.989, 11.102], [0.145, 7.164, 10.553], [2.608, 6.528, 8.451], [7.854, 3.812, 10.157], [9.007, 10.452, 5.871], [7.088, 7.749, 12.072], [0.753, 5.433, 10.098], [7.879, 10.371, 9.798], [5.202, 6.336, 13.144], [3.49, 7.952, 6.332], [5.517, 7.774, 12.448], [9.182, 6.684, 10.99], [9.311, 0.63, 9.588], [1.217, 0.198, 14.357], [8.546, 9.016, 5.119], [9.658, 4.372, 12.006], [6.987, 0.029, 8.471], [0.841, 7.789, 6.976], [8.214, 6.169, 5.349], [1.482, 3.083, 5.745], [2.579, 8.774, 9.621], [0.463, 0.201, 15.847], [6.249, 7.796, 6.038], [5.566, 3.624, 6.994], [2.271, 5.208, 9.251], [4.75, 8.022, 11.027], [8.041, 8.768, 9.873], [2.477, 4.132, 6.513], [10.492, 2.224, 7.688], [3.207, 5.176, 10.552], [4.158, 10.466, 9.869], [1.496, 0.704, 9.116], [1.731, 3.653, 11.926], [5.664, 2.043, 7.306], [4.088, 3.887, 6.365], [4.992, 8.235, 8.365], [2.494, 10.369, 10.094], [6.736, 4.058, 5.945], [0.131, 2.778, 10.129], [9.41, 3.754, 5.762], [3.557, 0.366, 21.867], [6.469, 2.07, 18.547], [2.145, 5.623, 22.352], [5.673, 3.875, 14.508], [2.448, 8.981, 20.188], [8.765, 2.124, 23.831], [8.767, 9.12, 23.832], [10.229, 5.543, 19.938], [1.03, 0.373, 22.066], [6.281, 3.874, 22.067], [0.708, 9.124, 23.878], [6.657, 5.713, 18.426], [10.061, 0.372, 23.459], [4.982, 9.007, 19.888], [0.856, 9.292, 16.486], [2.146, 9.122, 22.352], [7.812, 0.366, 18.028], [8.766, 5.624, 23.834], [9.37, 0.45, 15.613], [1.166, 2.089, 18.507], [7.616, 3.86, 18.496], [7.035, 2.194, 16.382], [4.969, 5.571, 19.63], [2.428, 5.665, 20.121], [3.811, 7.339, 19.793], [9.138, 3.847, 19.787], [8.809, 7.367, 21.874], [3.516, 9.12, 23.825], [8.809, 0.368, 21.876], [0.707, 2.124, 23.88], [1.109, 9.159, 18.484], [1.229, 1.567, 16.407], [1.108, 5.48, 18.269], [6.282, 0.375, 22.066], [3.556, 3.87, 21.868], [1.028, 3.873, 22.064], [4.809, 7.373, 23.453], [5.302, 0.374, 18.283], [7.397, 9.124, 22.359], [2.144, 2.124, 22.351], [10.182, 9.122, 20.03], [5.955, 2.123, 23.88], [4.942, 2.242, 19.899], [10.454, 3.788, 18.15], [10.217, 2.116, 20.042], [4.808, 0.372, 23.452], [10.061, 3.872, 23.458], [9.086, 0.366, 19.767], [2.429, 2.148, 20.214], [1.03, 7.372, 22.066], [6.282, 7.374, 22.068], [3.747, 3.878, 19.716], [4.809, 3.872, 23.453], [5.956, 5.622, 23.881], [7.758, 7.445, 18.318], [6.481, 9.18, 18.47], [3.87, 8.875, 15.854], [7.396, 2.124, 22.358], [3.514, 2.121, 23.822], [3.516, 5.624, 23.823], [0.709, 5.622, 23.878], [10.061, 7.372, 23.458], [2.492, 0.335, 18.373], [9.192, 7.324, 19.778], [3.558, 7.368, 21.867], [2.48, 3.821, 18.21], [2.699, 7.388, 18.008], [8.806, 3.871, 21.876], [7.396, 5.624, 22.36], [5.955, 9.125, 23.88], [3.86, 0.364, 19.752], [7.714, 5.699, 20.232], [6.538, 9.666, 16.173], [7.661, 1.977, 20.214], [4.43, 0.855, 14.955], [7.626, 9.264, 20.167], [1.256, 5.635, 16.203], [5.236, 3.572, 17.606], [2.457, 5.183, 15.054], [10.468, 0.387, 18.296], [7.674, 0.577, 15.886], [0.778, 9.621, 12.687], [3.936, 5.942, 15.748], [2.495, 5.707, 13.31], [2.645, 1.625, 14.921], [0.158, 7.325, 18.323], [2.733, 3.51, 14.82], [5.13, 9.8, 15.003], [3.907, 7.383, 16.696], [8.014, 0.636, 12.642], [6.212, 3.833, 16.134], [8.221, 2.362, 12.494], [6.939, 5.36, 16.44], [9.452, 10.21, 12.523], [5.274, 7.428, 17.846]]}, "structure_after_r2SCAN": {"cell_angstrom": [10.5, 10.5, 29.0], "elements": "O O O Si O O Si O O Si Si Si O O Si Si O Si O Si O Si Si Si O O Si O Si O O O Si Si O O Si O O Si O O Si O O O O O O O O O O Si O Si Si O O Si O O O O O O O O Si O O O O Hf Hf O O O O O O O O Hf Hf O O Hf O O O Hf O O O O Hf Hf O O O O Hf O Hf O O O Hf O Hf Hf O O O O O Hf Hf Hf O O O Hf Hf O O Hf O Hf O O O Hf O Hf O O O O Hf O Hf O O O O O O O Ge O Ge Sc O O Sc O O Ge Ge Ge Ge O O O O", "tags": "01101111001111000100001000001101110101111011110100001100111001111000101021211221222121121211111111222211122221221211122112212211122222112112221111111111111111111111111", "positions_angstrom": [[9.99, 1.163, 5.316], [7.18, 0.426, 14.109], [5.237, 8.996, 13.366], [6.334, 0.602, 7.106], [10.469, 8.047, 9.217], [7.134, 4.71, 12.467], [8.212, 3.762, 11.761], [0.956, 7.756, 11.71], [8.33, 4.993, 7.809], [7.31, 4.896, 9.073], [0.102, 1.496, 9.11], [4.235, 8.785, 9.7], [7.117, 0.333, 11.124], [2.01, 0.128, 11.55], [10.016, 8.405, 7.697], [2.273, 7.023, 6.926], [2.165, 5.665, 6.028], [7.8, 7.398, 10.635], [5.89, 4.426, 8.392], [10.462, 2.546, 6.106], [2.137, 4.033, 8.098], [7.879, 7.685, 5.883], [5.675, 4.748, 13.144], [8.198, 4.75, 6.192], [9.816, 9.944, 7.196], [5.176, 10.099, 6.554], [4.969, 8.501, 6.776], [7.59, 0.715, 6.088], [3.053, 4.662, 12.068], [6.98, 6.324, 9.743], [8.616, 7.689, 7.321], [4.504, 4.009, 12.291], [0.447, 3.96, 11.091], [0.157, 7.127, 10.526], [2.608, 6.528, 8.451], [7.879, 3.828, 10.157], [9.007, 10.452, 5.871], [7.123, 7.751, 12.04], [0.775, 5.41, 10.084], [7.89, 10.364, 9.787], [5.274, 6.33, 13.144], [3.49, 7.952, 6.332], [5.553, 7.757, 12.414], [9.19, 6.649, 10.934], [9.32, 0.622, 9.57], [1.278, 0.116, 14.257], [8.546, 9.016, 5.119], [9.721, 4.355, 12.006], [6.987, 0.029, 8.471], [0.841, 7.789, 6.976], [8.214, 6.169, 5.349], [1.482, 3.083, 5.745], [2.586, 8.766, 9.616], [0.56, 0.1, 15.768], [6.249, 7.796, 6.038], [5.566, 3.624, 6.994], [2.286, 5.204, 9.24], [4.764, 7.977, 10.999], [8.068, 8.762, 9.839], [2.477, 4.132, 6.513], [10.492, 2.224, 7.688], [3.252, 5.177, 10.506], [4.17, 10.453, 9.859], [1.506, 0.686, 9.075], [1.81, 3.62, 11.853], [5.664, 2.043, 7.306], [4.088, 3.887, 6.365], [4.992, 8.235, 8.365], [2.508, 10.366, 10.065], [6.736, 4.058, 5.945], [0.15, 2.751, 10.127], [9.41, 3.754, 5.762], [3.719, 0.22, 21.725], [6.581, 1.947, 18.442], [2.307, 5.477, 22.21], [5.676, 3.793, 14.441], [2.593, 8.844, 20.047], [8.927, 1.979, 23.689], [8.929, 8.974, 23.691], [10.367, 5.408, 19.808], [1.192, 0.228, 21.924], [6.443, 3.729, 21.925], [0.87, 8.978, 23.736], [6.792, 5.58, 18.3], [10.223, 0.227, 23.317], [5.128, 8.849, 19.745], [0.976, 9.17, 16.347], [2.308, 8.977, 22.21], [7.939, 0.242, 17.846], [8.928, 5.479, 23.692], [9.474, 0.358, 15.497], [1.304, 1.96, 18.38], [7.738, 3.723, 18.378], [7.101, 2.081, 16.285], [5.111, 5.445, 19.503], [2.571, 5.523, 19.978], [3.946, 7.2, 19.664], [9.276, 3.705, 19.648], [8.971, 7.222, 21.732], [3.678, 8.975, 23.683], [8.971, 0.223, 21.734], [0.869, 1.978, 23.738], [1.245, 9.02, 18.348], [1.353, 1.466, 16.288], [1.224, 5.339, 18.159], [6.444, 0.23, 21.924], [3.718, 3.724, 21.727], [1.19, 3.727, 21.922], [4.971, 7.227, 23.312], [5.439, 0.238, 18.176], [7.559, 8.978, 22.217], [2.306, 1.978, 22.209], [10.332, 8.998, 19.887], [6.117, 1.978, 23.738], [5.082, 2.109, 19.794], [10.575, 3.65, 18.02], [10.366, 1.969, 19.907], [4.97, 0.226, 23.31], [10.223, 3.727, 23.316], [9.23, 0.23, 19.622], [2.582, 2.008, 20.065], [1.192, 7.227, 21.924], [6.444, 7.229, 21.926], [3.895, 3.746, 19.56], [4.971, 3.727, 23.311], [6.118, 5.477, 23.739], [7.89, 7.308, 18.179], [6.604, 9.024, 18.334], [3.971, 8.743, 15.731], [7.558, 1.978, 22.216], [3.676, 1.976, 23.68], [3.678, 5.479, 23.681], [0.871, 5.476, 23.736], [10.223, 7.226, 23.316], [2.624, 0.193, 18.237], [9.33, 7.196, 19.637], [3.72, 7.223, 21.725], [2.603, 3.688, 18.068], [2.831, 7.266, 17.883], [8.968, 3.726, 21.734], [7.558, 5.478, 22.218], [6.117, 8.98, 23.738], [3.989, 0.222, 19.616], [7.864, 5.561, 20.089], [6.626, 9.53, 16.065], [7.811, 1.823, 20.067], [4.481, 0.786, 14.937], [7.776, 9.135, 20.01], [1.318, 5.536, 16.099], [5.333, 3.468, 17.533], [2.513, 5.099, 14.954], [10.591, 0.256, 18.126], [7.785, 0.454, 15.856], [0.778, 9.575, 12.618], [4.016, 5.787, 15.661], [2.56, 5.685, 13.234], [2.707, 1.545, 14.752], [0.283, 7.193, 18.19], [2.749, 3.434, 14.633], [5.207, 9.743, 14.941], [4.03, 7.254, 16.567], [8.042, 0.61, 12.607], [6.292, 3.704, 16.038], [8.292, 2.329, 12.435], [7.064, 5.212, 16.32], [9.452, 10.146, 12.434], [5.411, 7.286, 17.691]]}, "run_times": ["melt and quench of 2 cells with the learned potential PET-MAD, 64 runs (167 atoms): 2,068 to 11,118 s each on 4 vCPUs (AMD EPYC, Intel Xeon).", "r²SCAN relaxation, 128 runs (167 atoms): 99 to 1,210 s each on 16 vCPUs (AMD EPYC, Intel Xeon).", "HSE06 single point, 4 runs (167 atoms): 429 to 736 s each on 16 vCPUs (AMD EPYC)."]}